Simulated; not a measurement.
{"formula": "Rb2Na3InO4", "space_group": "Pnnm", "property": "Bader charges", "method": {"name": "r²SCAN, with Bader's analysis of the density", "program": "our DFT code", "known_error": "In our tests on over 100 crystals, our DFT code's and VASP's mean charges of an element differed by 0.01 e in the median, and by about 0.3 e at most, in perchlorates, where our DFT code's match a calculation with all the electrons."}, "notes": ["A Bader charge is not an oxidation state: in a salt it's usually smaller, and in an alloy it also counts how the atoms share the space.", "Our own script averages the atoms' charges, and gives any maximum of the density on a bond between two like atoms of a non-metal or metalloid to those atoms.", "The remaining notes are on the crystal's structure and ground state.", "The gap in r²SCAN is typically 20 to 30% too narrow, by our tests."], "structure": {"cell": {"a": 9.608, "b": 9.785, "c": 7.424}, "sites": [["Rb", "4e", 0, 0, 0.2451], ["Rb", "4g", 0.2668, 0.2575, 0], ["Na", "4g", 0.2642, 0.9175, 0], ["Na", "8h", 0.0183, 0.3532, 0.2493], ["In", "4g", 0.2229, 0.6273, 0], ["O", "4g", 0.0629, 0.7741, 0], ["O", "4g", 0.4169, 0.7248, 0], ["O", "8h", 0.1925, 0.5175, 0.2351]], "relaxed_in": "r²SCAN", "starting_structure": "a calculated one from the Materials Project"}, "values": {"mean_charges_e": {"Rb": 0.8, "Na": 0.84, "In": 1.65, "O": -1.45}, "mean_basin_volumes_Å3": {"Rb": 26.0, "Na": 8.8, "In": 16.0, "O": 20.0}}, "ground_state": {"method": "r²SCAN", "program": "our DFT code", "energy_above_hull_meV_per_atom": 0, "magnetic_order": "none"}, "run_times": {"this_property": ["Our DFT code, r²SCAN single point with Bader charges (40 atoms, 54 k-points): 22 s on 16 vCPUs (AMD EPYC)."]}}